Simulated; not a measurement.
{"formula": "MnCuAs", "space_group": "P4/nmm", "property": "surface energy and work function", "of": {"face": "(0 0 1)", "termination": "Mn, with As at 0.48 Å beneath it as cut"}, "method": {"name": "r²SCAN on a slab", "program": "dft", "known_error": "In our r²SCAN tests on four faces of Fe and Ni, work functions were 0.25 to 1.0 eV too low, and Fe's mean surface energy matched measurement; other magnets' are untested."}, "notes": ["The slab was started in the crystal's magnetic order, and no other was tried at the face.", "The surface stress is rough: in our test on one face of a metal, it went from 0.8 to 1.9 N/m with the mesh and the thickness.", "The moments are sizes, for each element's outermost atoms, however deep those lie. Each is within a sphere whose radius is about 0.4 of its atom's shortest bond, so a change in that bond at the face changes the value by that alone.", "The cut breaks 13.8 Mn–As (2.49 Å) bonds per nm², for the two new faces together.", "The slab is bare and stoichiometric. A learned potential (PET-OMat) chose its cut and starting positions, from which r²SCAN relaxed it. A reconstruction may have been missed, and no other thickness was tried.", "The remaining notes are on the crystal's structure and ground state.", "r²SCAN can give a metal moments that are too large, or that the real one lacks, and can choose the wrong order.", "r²SCAN's large moments on Mn made several metals' volumes over 5% too large in our tests."], "values": {"surface_energy_J_per_m2": 0.81, "work_function_eV": 3.35, "tensile_surface_stress_averaged_over_directions_N_per_m": 0.8, "outer_atoms_move_out_from_slab_middle_A": {"Mn": -0.24}, "moment_within_spheres_of_topmost_atoms_μB": {"Mn": 4.2}, "their_moment_within_spheres_in_the_crystal_μB": {"Mn": 3.97}}, "structure": {"origin_choice": 2, "cell": {"a": 3.803, "c": 6.266}, "sites": [["Mn", "2c", 0.25, 0.25, 0.3395], ["Cu", "2a", 0.75, 0.25, 0], ["As", "2c", 0.25, 0.25, 0.7375]], "relaxed_in": "r²SCAN", "starting_structure": "a calculated one from the Materials Project", "slab": {"atoms": 12, "thickness_A": 12.5, "surface_cell": {"a": 3.8, "b": 3.8, "gamma": 90.0}}}, "ground_state": {"method": "r²SCAN", "program": "dft", "energy_above_hull_meV_per_atom": 54, "magnetic_order": "antiferromagnetic"}, "run_times": {"this_property": ["The learned potential PET-OMat, first guess at the structure, which DFT may not use (6 atoms): 14 s on 4 vCPUs (AMD EPYC).", "The learned potential PET-OMat, screening and relaxations of candidate slabs, 3 runs (at most 96 atoms): from 18 s (1 face) to 2.2 min (12 faces) on 16 vCPUs (Intel Xeon), summing to 3.1 min.", "r²SCAN relaxation in a fixed cell, 4 runs (spin-polarised, cell with vacuum): from 54 s (12 atoms, 100 k-points, 4 steps) to 21 min (36 atoms, 25 k-points, 6 steps) on 16 vCPUs, summing to 46 min.", "r²SCAN single point, 8 runs (spin-polarised): from 32 s (12 atoms, 225 k-points, cell with vacuum) to 17 min (36 atoms, 64 k-points, cell with vacuum) on 16 vCPUs (AMD EPYC), summing to 49 min.", "Together these used 26 vCPU-hours.", "These runs were for 4 cuts of its faces together."]}}